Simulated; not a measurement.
{"series": "Capture at the (-1/-2) level of a vacancy on an anion's site, in several hosts", "what_changes": "the host", "about": "These values are gathered from the members' own records, and the series may have further members that aren't given here. A pair of members is compared in the methods that have both. The methods disagree on it if two put it in opposite orders, each by more than any stated margin, and it's otherwise too close to tell if one is within that margin. Signs are counted likewise. A percentage is null where the mean size is within the margin. Agreement between methods doesn't show that they're right.", "quantities": [{"quantity": "the level above the valence band, in eV", "methods_and_checks": ["DFT, in supercells of 120 to 224 sites, with the screened hybrid HSE06, r²SCAN with 1/ε∞ of exact exchange (DD-r²SCAN), the middle-range hybrid HISS and plain r²SCAN. Each has its own band edges and its own curves, along the line between the two charges' minima. A small v is a vacancy. HSE06's levels passed their lab check, missing 55 measured ones, mostly in Si, Ge and GaN, by 0.13 eV on average (10% of the gap), while HISS's and r²SCAN's failed it. HSE06's differences within a host missed by 0.14 eV, nearly their own mean size, its only three in oxides were about 0.4 eV too shallow, and no gate oxide or silicon nitride was checked."], "members": [{"member": "v_P in zinc-blende GaP", "note": "-2 is never the stable charge.", "HSE06": 2.1, "DD-r²SCAN": 2.08, "HISS": 2.4, "r²SCAN": 1.74}, {"member": "v_S in zinc-blende ZnS", "HSE06": 3.14, "DD-r²SCAN": 3.37, "HISS": 3.47, "r²SCAN": 2.55}, {"member": "v_O in hexagonal La₂O₃", "note": "It lies on site 1 of O's 2 kinds (6 La at a mean 2.73 Å in the crystal). Its own record has further notes. The carrier lies on a few of the host's atoms, with much of it far from the defect. So this is probably the host's own polaron, held at most by the defect's charge and strain.", "DD-r²SCAN": 5.65, "HISS": 5.77}, {"member": "v_N in wurtzite AlN", "note": "Its own record has further notes.", "HSE06": 5.38, "DD-r²SCAN": 5.77, "HISS": 5.97, "r²SCAN": 4.64}, {"member": "v_O in Hf₀.₅Zr₀.₅O₂ in hafnia's polar orthorhombic form, with Hf and Zr in alternate (001) planes", "note": "It lies on site 3 of O's 4 kinds (2 Hf and 2 Zr at a mean 2.19 Å in the crystal). It's outside the gap in r²SCAN.", "HSE06": 5.29, "DD-r²SCAN": 5.73, "HISS": 6.03, "r²SCAN": 4.48}, {"member": "v_O in monoclinic HfO₂", "note": "It lies on site 1 of O's 2 kinds (4 Hf at a mean 2.20 Å in the crystal). Its own record has further notes. It's outside the gap in r²SCAN.", "HSE06": 5.66, "DD-r²SCAN": 6.16, "HISS": 6.43, "r²SCAN": 4.76}, {"member": "v_N in β-Si₃N₄", "note": "It lies on site 2 of N's 2 kinds (3 Si at a mean 1.74 Å in the crystal). Its own record has further notes.", "HSE06": 5.05, "DD-r²SCAN": 5.61, "HISS": 5.7, "r²SCAN": 4.32}, {"member": "v_O in polar orthorhombic HfO₂", "note": "It lies on site 2 of O's 2 kinds (4 Hf at a mean 2.18 Å in the crystal).", "HSE06": 5.53, "DD-r²SCAN": 6.01, "HISS": 6.28, "r²SCAN": 4.71}, {"member": "v_O in zircon, ZrSiO₄", "note": "Its own record has further notes.", "HSE06": 5.92, "DD-r²SCAN": 6.73, "HISS": 6.73, "r²SCAN": 5.14}, {"member": "v_N in orthorhombic Si₂N₂O", "HSE06": 6.13, "DD-r²SCAN": 7.05, "HISS": 6.8, "r²SCAN": 5.37}, {"member": "v_O in orthorhombic Si₂N₂O", "note": "Its own record has further notes.", "HSE06": 6.23, "DD-r²SCAN": 7.33, "HISS": 6.99, "r²SCAN": 5.58}, {"member": "v_O in hafnon, HfSiO₄", "note": "-1 is never the stable charge. Its own record has further notes.", "HSE06": 6.3, "DD-r²SCAN": 7.16, "HISS": 7.09, "r²SCAN": 5.47}, {"member": "v_O in α-Al₂O₃", "note": "-1 is never the stable charge. Its own record has further notes. It's outside the gap in r²SCAN.", "HSE06": 7.83, "DD-r²SCAN": 9.11, "HISS": 8.62, "r²SCAN": 7.17}, {"member": "v_O in wurtzite BeO", "note": "-1 is never the stable charge. Its own record has further notes.", "HSE06": 8.22, "DD-r²SCAN": 9.63, "HISS": 9.03, "r²SCAN": 7.58}]}, {"quantity": "the mean of the two charges' relaxation energies, in eV", "methods_and_checks": ["DFT, in supercells of 120 to 224 sites, with the screened hybrid HSE06, r²SCAN with 1/ε∞ of exact exchange (DD-r²SCAN), the middle-range hybrid HISS and plain r²SCAN. Each has its own band edges and its own curves, along the line between the two charges' minima. A small v is a vacancy. These missed their lab check: 20 in HSE06, mostly in GaN, were too large by 0.17 eV on average (53% of their mean), as an offset and not a factor, though changes within a host were good to 28%."], "members": [{"member": "v_P in zinc-blende GaP", "note": "-2 is never the stable charge.", "HSE06": 0.28, "HISS": 0.28, "r²SCAN": 0.27}, {"member": "v_S in zinc-blende ZnS", "HSE06": 0.57, "DD-r²SCAN": 0.61, "HISS": 0.65, "r²SCAN": 0.52}, {"member": "v_O in hexagonal La₂O₃", "note": "It lies on site 1 of O's 2 kinds (6 La at a mean 2.73 Å in the crystal). Its own record has further notes. The carrier lies on a few of the host's atoms, with much of it far from the defect. So this is probably the host's own polaron, held at most by the defect's charge and strain.", "HSE06": 0.63, "DD-r²SCAN": 0.65, "HISS": 0.65}, {"member": "v_N in wurtzite AlN", "note": "Its own record has further notes.", "HSE06": 0.94, "DD-r²SCAN": 1.08, "HISS": 1.05, "r²SCAN": 1.0}, {"member": "v_O in Hf₀.₅Zr₀.₅O₂ in hafnia's polar orthorhombic form, with Hf and Zr in alternate (001) planes", "note": "It lies on site 3 of O's 4 kinds (2 Hf and 2 Zr at a mean 2.19 Å in the crystal). r²SCAN's rests on an extended curve.", "HSE06": 0.72, "DD-r²SCAN": 0.75, "HISS": 0.79, "r²SCAN": 0.61}, {"member": "v_O in monoclinic HfO₂", "note": "It lies on site 1 of O's 2 kinds (4 Hf at a mean 2.20 Å in the crystal). Its own record has further notes. HSE06's, DD-r²SCAN's, HISS's and r²SCAN's rest on an extended curve.", "HSE06": 0.68, "DD-r²SCAN": 0.73, "HISS": 0.75, "r²SCAN": 0.57}, {"member": "v_N in β-Si₃N₄", "note": "It lies on site 2 of N's 2 kinds (3 Si at a mean 1.74 Å in the crystal). Its own record has further notes.", "HSE06": 0.82, "DD-r²SCAN": 0.89, "HISS": 0.9, "r²SCAN": 0.81}, {"member": "v_O in polar orthorhombic HfO₂", "note": "It lies on site 2 of O's 2 kinds (4 Hf at a mean 2.18 Å in the crystal).", "HSE06": 0.76, "DD-r²SCAN": 0.78, "HISS": 0.82, "r²SCAN": 0.67}, {"member": "v_O in zircon, ZrSiO₄", "note": "Its own record has further notes. r²SCAN's rests on an extended curve.", "HSE06": 0.95, "DD-r²SCAN": 1.01, "HISS": 1.05, "r²SCAN": 0.82}, {"member": "v_N in orthorhombic Si₂N₂O", "HSE06": 0.94, "DD-r²SCAN": 0.98, "HISS": 0.98, "r²SCAN": 0.92}, {"member": "v_O in orthorhombic Si₂N₂O", "note": "Its own record has further notes.", "HSE06": 1.38, "DD-r²SCAN": 1.49, "HISS": 1.5, "r²SCAN": 1.33}, {"member": "v_O in hafnon, HfSiO₄", "note": "-1 is never the stable charge. Its own record has further notes.", "HSE06": 1.03, "DD-r²SCAN": 1.08, "HISS": 1.1, "r²SCAN": 0.95}, {"member": "v_O in α-Al₂O₃", "note": "-1 is never the stable charge. Its own record has further notes. r²SCAN's rests on an extended curve.", "HSE06": 1.4, "DD-r²SCAN": 1.57, "HISS": 1.57, "r²SCAN": 1.35}, {"member": "v_O in wurtzite BeO", "note": "-1 is never the stable charge. Its own record has further notes.", "HSE06": 1.97, "DD-r²SCAN": 2.11, "HISS": 2.12, "r²SCAN": 1.93}]}, {"quantity": "the classical barrier to capturing an electron, in eV, where the level is in the gap and the curves give one under 2.5", "methods_and_checks": ["DFT, in supercells of 120 to 224 sites, with the screened hybrid HSE06, r²SCAN with 1/ε∞ of exact exchange (DD-r²SCAN), the middle-range hybrid HISS and plain r²SCAN. Each has its own band edges and its own curves, along the line between the two charges' minima. A small v is a vacancy. These missed their lab check: half of 16 in HSE06 were 0.12 to 2.3 eV where the measured activation energy is under 0.09, so a high one doesn't show that the real capture is slow."], "members": [{"member": "v_P in zinc-blende GaP", "note": "-2 is never the stable charge. DD-r²SCAN's rests on an extended curve.", "HSE06": 0.01, "DD-r²SCAN": 0.0, "HISS": 0.02, "r²SCAN": 0.02}, {"member": "v_S in zinc-blende ZnS", "HSE06": 0.05, "DD-r²SCAN": 0.0, "HISS": 0.02, "r²SCAN": 0.07}, {"member": "v_O in hexagonal La₂O₃", "note": "It lies on site 1 of O's 2 kinds (6 La at a mean 2.73 Å in the crystal). Its own record has further notes. The carrier lies on a few of the host's atoms, with much of it far from the defect. So this is probably the host's own polaron, held at most by the defect's charge and strain.", "HSE06": 0.08, "DD-r²SCAN": 0.02}, {"member": "v_N in wurtzite AlN", "note": "Its own record has further notes. DD-r²SCAN's, HISS's and r²SCAN's rest on an extended curve.", "DD-r²SCAN": 0.05, "HISS": 0.06}, {"member": "v_O in Hf₀.₅Zr₀.₅O₂ in hafnia's polar orthorhombic form, with Hf and Zr in alternate (001) planes", "note": "It lies on site 3 of O's 4 kinds (2 Hf and 2 Zr at a mean 2.19 Å in the crystal).", "HSE06": 0.05, "DD-r²SCAN": 0.0, "HISS": 0.03}, {"member": "v_O in monoclinic HfO₂", "note": "It lies on site 1 of O's 2 kinds (4 Hf at a mean 2.20 Å in the crystal). Its own record has further notes. HSE06's and DD-r²SCAN's rest on an extended curve.", "DD-r²SCAN": 0.03}, {"member": "v_N in β-Si₃N₄", "note": "It lies on site 2 of N's 2 kinds (3 Si at a mean 1.74 Å in the crystal). Its own record has further notes. DD-r²SCAN's and HISS's rest on an extended curve.", "HSE06": 0.0, "DD-r²SCAN": 0.09, "HISS": 0.0, "r²SCAN": 0.0}, {"member": "v_O in polar orthorhombic HfO₂", "note": "It lies on site 2 of O's 2 kinds (4 Hf at a mean 2.18 Å in the crystal).", "HSE06": 0.01, "DD-r²SCAN": 0.01, "HISS": 0.0, "r²SCAN": 0.07}, {"member": "v_O in zircon, ZrSiO₄", "note": "Its own record has further notes.", "HSE06": 0.05, "DD-r²SCAN": 0.0, "HISS": 0.03}, {"member": "v_N in orthorhombic Si₂N₂O", "HSE06": 0.06, "DD-r²SCAN": 0.0, "HISS": 0.03}, {"member": "v_O in orthorhombic Si₂N₂O", "note": "Its own record has further notes.", "DD-r²SCAN": 0.08}, {"member": "v_O in hafnon, HfSiO₄", "note": "-1 is never the stable charge. Its own record has further notes.", "HSE06": 0.0, "DD-r²SCAN": 0.03, "HISS": 0.0, "r²SCAN": 0.05}, {"member": "v_O in α-Al₂O₃", "note": "-1 is never the stable charge. Its own record has further notes.", "DD-r²SCAN": 0.05, "HISS": 0.09}, {"member": "v_O in wurtzite BeO", "note": "-1 is never the stable charge. Its own record has further notes.", "DD-r²SCAN": 0.01, "HISS": 0.08}]}]}